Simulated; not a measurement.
{"formula": "CdIn4P4Se", "space_group": "R3m", "property": "point defect", "of": {"defect": "Li on Cd's site"}, "method": {"name": "r²SCAN+rVV10 supercell at one k-point, searched from several starting structures in PBEsol, corrected for its size, and set against HSE06's band edges", "program": "VASP 6.6.1, with our DFT code for the band edges and the permittivity, and pydefect 0.10.1 for the correction", "known_error": "Twenty-four acceptors' levels were 0.26 eV from measured ones on average, and mostly too deep; formation energies were 0.5 eV off for Schottky and Frenkel pairs, nearly all in halides, and a like calculation of neutral oxygen vacancies was 0.8 eV off."}, "notes": ["Charges from +1 to −1 were calculated, in a supercell of 70 atoms whose images lie 11.1 Å apart. There, at one mean-value k-point, away from Γ, VASP relaxed eight defect structures with PBEsol, and then, with r²SCAN+rVV10, the best at each charge that the defect held. A relaxation stops, often at its first step in the second functional, once it is predicted to gain under 4 meV more in the first or 8 meV in the second, and that gain is counted. One that runs out of steps may have up to 50 meV left. The size correction (after Kumagai and Oba) uses a static permittivity of 12.1 to 12.2 by axis.", "Only the nearest neighbours are listed, so longer bonds may be left out."], "caution": "Some of these results are doubtful; see the notes after them.", "structure": {"cell": {"a": 4.178, "c": 51.618}, "sites": [["Cd", "3a", 0, 0, 0], ["In", "3a", 0, 0, 0.1957], ["In", "3a", 0, 0, 0.3977], ["In", "3a", 0, 0, 0.5945], ["In", "3a", 0, 0, 0.7967], ["P", "3a", 0, 0, 0.0484], ["P", "3a", 0, 0, 0.2455], ["P", "3a", 0, 0, 0.4475], ["P", "3a", 0, 0, 0.8464], ["Se", "3a", 0, 0, 0.645]], "relaxed_in": "r²SCAN+rVV10", "starting_structure": "a calculated one, made by putting other elements into a structure from the Materials Project or the Crystallography Open Database and relaxing it with the learned potential PET-OMat"}, "values": {"host_band_gap_eV": 1.25, "stable_charges": [0, -1], "transition_levels": [{"charges": "0/-1", "above_valence_band_eV": 0.06, "below_conduction_band_eV": 1.19, "kind": "shallow acceptor"}], "formation_energy_with_fermi_level_at_valence_band_top_eV": {"0": 1.17, "-1": 1.23}, "formation_energy_with_fermi_level_in_mid_gap_eV": 0.6, "growth_for_these_energies": {"favours_the_defect": "most", "chemical_potentials_from_elements_at_0_K_eV": {"Li": -1.7, "Cd": -0.59}, "in_equilibrium_with": ["the phases into which the crystal would decompose, in its place", "solid CdSe from the Materials Project", "solid InP from the Materials Project", "solid CdP₄ from the Materials Project", "solid Li₂Se from the Materials Project", "solid LiInSe₂ from the Materials Project"]}}, "ground_state": {"method": "r²SCAN+rVV10", "program": "our DFT code", "energy_above_hull_meV_per_atom": 11, "magnetic_order": "none"}, "notes_on_the_results": {"notes": ["Aligned by the mean electrostatic potential, HSE06's valence-band top lies 0.22 eV below r²SCAN+rVV10's, and its conduction-band bottom 0.13 eV above r²SCAN+rVV10's, whose gap is 0.89 eV with the supercell's settings. Unless it is said below, a deep level stays put while those edges move, so its depth changes by that edge's shift.", "The level (0/−1) is shallow: no deeper state of its hole was found by a search that began in PBEsol, and a hydrogen-like model with a calculated band mass of 0.61 free-electron masses binds it by roughly 0.056 eV.", "At a charge of −1, it has 1 P at 2.44 Å and 3 Se at 2.49 Å, where Cd had 1 P at 2.50 Å and 3 Se at 2.66 Å.", "These energies put the crystal 11 meV per atom above its competing phases of other formulas, which is within the functional's error, so it is taken as level with them, which narrows the chemical potentials' range or fixes them.", "With the Fermi level at the valence-band top, the formation energy is 1.46 eV at a charge of +1. By these runs that charge is never stable, and in a larger cell the defect may not keep it.", "With the Fermi level less than 0.02 eV below the conduction-band bottom its energy is below zero, so it would form until it had pushed the Fermi level back.", "The remaining notes are on the crystal's structure and ground state.", "At its size, the gap in r²SCAN+rVV10 is typically 20 to 40% too narrow, by our tests, and can be under half the real one."]}, "run_times": {"this_property": ["Our DFT code, r²SCAN single point, 2 runs (10 atoms): 10 s (49 k-points) and 15 s (196 k-points) on 4 vCPUs.", "Our DFT code, r²SCAN single point with band energies, 2 runs (10 atoms, 121 k-points): 14 s (bands at 3 k-points) and 24 s (bands at 72 k-points) on 4 vCPUs (AMD EPYC).", "Our DFT code, HSE06 single point with band energies (10 atoms, 100 k-points, bands at 1 k-point): 2.1 min on 16 vCPUs (AMD EPYC).", "Our DFT code, r²SCAN single point with band energies (10 atoms, 100 k-points, bands at 4 k-points): 13 s on 4 vCPUs (AMD EPYC).", "Our DFT code, r²SCAN DFPT Γ-point phonons, permittivity and Born charges with their ground state (10 atoms, 121 k-points, 484-point k-mesh for the density and further k-points of its own for the field's response): 2.1 min on 16 vCPUs (AMD EPYC).", "pydefect, finite-size charge corrections, 9 runs: 3 to 4 s each on 4 vCPUs (AMD EPYC), summing to 28 s.", "Its runs, timed or not, include those on the perfect crystal, and any on an element, but not those behind its hull of competing phases."]}}